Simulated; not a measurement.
{"formula": "Au2HfAl", "space_group": "Fm-3m", "property": "relaxed structure and ground state", "method": {"name": "r²SCAN0", "program": "dft", "in_general": "The crystal is relaxed with density functional theory in a plane-wave PAW code, using r²SCAN0, a hybrid of r²SCAN with a quarter of exact exchange, with spin. DFT starts from a learned potential's guess (PET-MAD or PET-OMat) where that lies near the starting structure, and from the starting structure too where the guess goes far. A few collinear magnetic orders are tried wherever a moment survives, and the relaxation keeps the starting symmetry unless such an order lowers it. All this is at 0 K, for perfectly ordered crystals, without zero-point energy, spin–orbit coupling, a Hubbard U or long-range dispersion forces. Here r²SCAN relaxes each crystal first and searches its magnetic orders. r²SCAN0 then relaxes it again on a coarser k-mesh, and its energy is corrected to the usual mesh by the change that r²SCAN shows between the two. In HSE06, where we tested it, that leaves an error of about 2 meV per atom in an insulator, and up to 20 in a metal. Where both functionals give a crystal no moments and a gap of over 0.15 eV, and r²SCAN shows that the coarser mesh displaces its structure, that is corrected in the same way."}, "notes": ["r²SCAN0 began from r²SCAN's result, and ran on a coarser k-mesh. Its energy is corrected to the usual mesh by the change that r²SCAN shows between the two, which in a metal leaves it uncertain by 5 to 20 meV per atom."], "values": {"volume_Å3_per_atom": 17.6, "density_g_per_cm3": 14.14, "formation_energy_eV_per_atom": -0.565, "band_gap_eV": 0.0, "magnetic_order": "none"}, "structure": {"cell": {"a": 6.554}, "sites": [["Au", "8c", 0.25, 0.25, 0.25], ["Hf", "4a", 0, 0, 0], ["Al", "4b", 0.5, 0.5, 0.5]], "relaxed_in": "r²SCAN0", "starting_structure": "a calculated one from the Materials Project", "before_relaxation": {"space_group": "Fm-3m", "cell": {"a": 6.624}, "sites": [["Au", "8c", 0.25, 0.25, 0.25], ["Hf", "4a", 0, 0, 0], ["Al", "4b", 0.5, 0.5, 0.5]]}}, "notes_on_the_results": {"notes": ["Relaxed Au₂HfAl: space group Fm-3m, 4 atoms in the primitive cell, 17.60 Å³ per atom, 14.14 g/cm³", "Neighbours: Au has 4 Hf at 2.84 Å, 4 Al at 2.84 Å and 6 Au at 3.28 Å. Hf has 8 Au at 2.84 Å and 6 Al at 3.28 Å. Al has 8 Au at 2.84 Å and 6 Hf at 3.28 Å.", "Formation energy: −0.565 eV per atom, from fcc Au (space group Fm-3m), hcp Hf (space group P6_3/mmc) and fcc Al (space group Fm-3m).", "Magnetism: no moments. No lower state with moments came from a search in r²SCAN.", "r²SCAN had relaxed the crystal to 17.75 Å³ per atom.", "Band gap (r²SCAN0): none, so it is a metal."]}, "run_times": {"this_calculation": ["r²SCAN single point, 6 runs (4 atoms): from 3 s (7×7×7 k-mesh) to 6 s (432 k-points, light settings) on 4 vCPUs (AMD EPYC), summing to 31 s.", "r²SCAN relaxation, 2 runs (4 atoms, 4 steps): 7 s (8×8×8 k-mesh) and 17 s (14×14×14 k-mesh) on 4 vCPUs (AMD EPYC).", "r²SCAN0 relaxation (4 atoms, 7×7×7 k-mesh, 4 steps): 60 s on 16 vCPUs (AMD EPYC).", "Together these used 20 vCPU-minutes."]}}